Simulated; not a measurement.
{"formula": "HfFeCoIn", "space_group": "F-43m", "property": "band gap", "method": {"name": "HSE06, without phonons or spin–orbit coupling", "program": "dft", "known_error": "In our tests HSE06 closed several narrow gaps, of up to 0.3 eV, and an optical one of 0.75 eV. A zero can also be false where the real crystal has a lower symmetry."}, "notes": ["The remaining notes are on the crystal's structure and ground state.", "r²SCAN puts the magnetic metals Cr, Fe and Co too low in energy beside many of their compounds, so one that has been made can seem unstable, most of all where that element is among its competing phases.", "r²SCAN can give a metal moments that are too large, or that the real one lacks, and can choose the wrong order."], "caution": "The crystal's structure or ground state is in some doubt; see the notes after the results.", "structure": {"cell": {"a": 6.292}, "sites": [["Hf", "4a", 0, 0, 0], ["Fe", "4c", 0.25, 0.25, 0.25], ["Co", "4d", 0.75, 0.75, 0.75], ["In", "4b", 0.5, 0.5, 0.5]], "relaxed_in": "r²SCAN", "starting_structure": "a calculated one from the Open Quantum Materials Database"}, "values": {"band_gap_eV": 0.0}, "ground_state": {"method": "r²SCAN", "program": "dft", "energy_above_hull_meV_per_atom": 164, "band_gap_eV": 0.0, "band_gap_with_spin_orbit_eV": 0.0, "magnetic_order": "antiferromagnetic"}, "notes_on_the_results": {"notes": ["The remaining notes are on the crystal's structure and ground state.", "In its magnetic order, a distortion strains the crystal by up to 1.8%, which is averaged out in the structure that is given."]}, "run_times": {"this_property": ["HSE06 single point with band energies (8 atoms, 108 k-points, bands at 5 k-points, spin-polarised): 4.7 min on 16 vCPUs (AMD EPYC).", "HSE06 single point (8 atoms, 108 k-points, spin-polarised): 2.5 min on 16 vCPUs (AMD EPYC).", "Together these used 1.9 vCPU-hours."]}}